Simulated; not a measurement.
{"formula": "SrLaAu4", "space_group": "Immm", "property": "Bader charges", "method": {"name": "r²SCAN, with Bader's analysis of the density", "program": "our DFT code", "known_error": "In our tests on over 100 crystals, our DFT code's and VASP's mean charges of an element differed by 0.01 e in the median, and by about 0.3 e at most, in perchlorates, where our DFT code's match a calculation with all the electrons."}, "notes": ["A Bader charge is not an oxidation state: in a salt it's usually smaller, and in an alloy it also counts how the atoms share the space.", "Our own script averages the atoms' charges, and gives any maximum of the density on a bond between two like atoms of a non-metal or metalloid to those atoms.", "Electrons between the atoms, as in an electride, count as an atom's unless the density has a maximum there.", "The values leave out spin–orbit coupling."], "values": {"mean_charges_e": {"Sr": 1.46, "La": 1.69, "Au": -0.79}, "mean_basin_volumes_Å3": {"Sr": 18.7, "La": 22.0, "Au": 27.2}}, "structure": {"cell": {"a": 4.693, "b": 7.656, "c": 8.314}, "sites": [["Sr", "2a", 0, 0, 0], ["La", "2d", 0.5, 0, 0.5], ["Au", "8l", 0, 0.2329, 0.3343]], "relaxed_in": "r²SCAN", "starting_structure": "a calculated one from the Alexandria database"}, "ground_state": {"method": "r²SCAN", "program": "our DFT code", "energy_above_hull_meV_per_atom": 7, "magnetic_order": "none"}, "run_times": {"this_property": ["Our DFT code, r²SCAN single point with Bader charges (6 atoms, 576 k-points): 18 s on 4 vCPUs (AMD EPYC)."]}}